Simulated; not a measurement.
{"formula": "Bi4V2O11", "space_group": "P-1", "property": "point defect", "of": {"defect": "interstitial H"}, "method": {"name": "r²SCAN supercell at one k-point, searched from several starting structures in PBEsol, corrected for its size, and set against HSE06's band edges", "program": "VASP 6.6.1, with our DFT code for the band edges and the permittivity, and pydefect 0.10.1 for the correction"}, "notes": ["Charges from +1 to −1 were calculated, in a supercell of 68 atoms whose images lie 10.1 Å apart. There, at one mean-value k-point, away from Γ, VASP relaxed eleven defect structures with PBEsol, and then, with r²SCAN, the best at each charge that the defect held. A relaxation stops, often at its first step in the second functional, once it is predicted to gain under 4 meV more in the first or 8 meV in the second, and that gain is counted. One that runs out of steps may have up to 50 meV left. The size correction (after Kumagai and Oba) uses a static permittivity of 26 to 53 by axis.", "Only its likeliest places were calculated, so a lower one may have been missed. Only the nearest neighbours are listed, so longer bonds may be left out. In such a compound of Bi and V, HSE06's gap may be too wide as well as too narrow, and the levels' depths err with it. The edges' error also passes into the formation energies of charged states, and of those with a shallow or localised carrier."], "caution": "Some of these results are doubtful; see the notes after them.", "structure": {"cell": {"a": 5.675, "b": 5.665, "c": 8.167, "alpha": 72.41, "beta": 86.84, "gamma": 85.68}, "sites": [["Bi", "2i", 0.2508, 0.4685, 0.6642], ["Bi", "2i", 0.2617, 0.085, 0.346], ["V", "2i", 0.2283, 0.7528, 0.0264], ["O", "1a", 0, 0, 0], ["O", "2i", 0.0168, 0.7629, 0.4939], ["O", "2i", 0.1142, 0.4876, 0.1516], ["O", "2i", 0.3386, 0.7291, 0.8324], ["O", "2i", 0.4376, 0.8053, 0.1438], ["O", "2i", 0.4877, 0.2574, 0.4879]], "relaxed_in": "r²SCAN", "starting_structure": "a calculated one from the Alexandria database"}, "values": {"host_band_gap_eV": 3.3, "stable_charges": [1, 0], "transition_levels": [{"charges": "+1/0", "above_valence_band_eV": 2.18, "below_conduction_band_eV": 1.12}], "formation_energy_with_fermi_level_at_valence_band_top_eV": {"+1": -1.6, "0": 0.57, "-1": 4.49}, "formation_energy_with_fermi_level_in_mid_gap_eV": 0.05, "growth_for_these_energies": {"favours_the_defect": "most", "chemical_potentials_from_elements_at_0_K_eV": {"H": -0.72}, "in_equilibrium_with": ["solid BiVO₄ from the Materials Project", "solid Bi₂₄V₂O₄₁ from the Materials Project", "solid H₂O from the Materials Project", "solid Bi₆V₃O₁₆ from the Materials Project"]}, "unpaired_electrons": {"+1": 0, "0": 1}, "capture_of_a_carrier": {"charge_before": 0, "captures": "hole", "zero_phonon_line_eV": 2.18, "relaxation_energy_eV": 0.79, "mean_phonon_energy_meV": 81, "huang_rhys_factor": null, "classical_barrier_to_nonradiative_capture_eV": 0.62, "emission_peak_if_radiative_eV": 1.39, "emission_width_at_300_K_eV": 0.62}}, "ground_state": {"method": "r²SCAN", "program": "our DFT code", "energy_above_hull_meV_per_atom": 11, "magnetic_order": "none"}, "notes_on_the_results": {"notes": ["Aligned by the mean electrostatic potential, HSE06's valence-band top lies 0.46 eV below r²SCAN's, and its conduction-band bottom 0.39 eV above r²SCAN's, whose gap is 2.45 eV with the supercell's settings. These values leave out spin–orbit coupling, which narrows the ground state's gap by 0.08 eV. Unless it is said below, a deep level stays put while those edges move, so its depth changes by that edge's shift.", "At a charge of +1, it has 1 O at 1.07 Å. At a charge of 0, with one unpaired electron and 78% of the atoms' spin on one V, it has 1 O at 0.99 Å.", "At a charge of −1 it or the atoms near it can rearrange, but the best such structure that was found misses being stable by 0.62 eV where it comes nearest: it has 1 V at 1.81 Å, and one O atom has moved 0.8 Å away from it.", "At a charge of 0 the defect can capture a hole from the valence-band top, which frees 2.18 eV. The atoms then move, by 6.1 amu^½ Å in mass-weighted distance, and give 0.79 eV to phonons, so the emission peaks at 1.39 eV. Of that relaxation, 0.24 eV is the correction for the cell's size, mostly for the ions' polarisation beyond it. The motion and its forces are only those within the cell. By the forces that set off that motion, the phonons' mean energy is 81 meV, and so the Huang–Rhys factor is 9.7. That makes the band 0.59 eV wide at half its height in the cold, and 0.62 eV at 300 K. The two states' parabolas cross 0.62 eV up, which is the classical barrier to capture without light. Any error in HSE06's gap passes into these energies. Stiff modes rule the phonons' mean energy, and far softer ones the atoms' motion, so that Huang–Rhys factor can't be trusted. The hole is taken from its band's edge, though by this method it first traps itself in this crystal, by 0.36 eV, which would lower the zero-phonon line by as much. In our tests in GaN, this method's emission peaks were 0.15 to 0.9 eV too low.", "H₂ and O₂ are taken as no richer than at 1000 K and 1 bar, and all else is at 0 K. Steam and hydrogen's other gaseous compounds are counted only as solids at 0 K, so in a crystal that hydrogen reduces easily the true formation energy is higher. With the Fermi level less than 1.60 eV above the valence-band top its energy is below zero, so it would form until it had pushed the Fermi level back.", "The remaining notes are on the crystal's structure and ground state.", "Such an estimate is often off by about 10 meV per atom. The estimate rests on a structure that a learned potential relaxed, and DFT didn't.", "Another structure of this formula, one from the Materials Project in space group P2_1/c, lies 5 meV per atom below the crystal.", "Without spin–orbit coupling, a wide gap in r²SCAN of an oxide of Bi is typically within about 10% of the measured edge of absorption."], "on_the_method": {"known_error": "This sort of defect wasn't checked systematically, but donors' levels deeper than 0.1 eV were 0.4 eV from measured ones on average, and anion vacancies' 0.6 eV; formation energies were 0.5 eV off for Schottky and Frenkel pairs, nearly all in halides, and a like calculation of neutral oxygen vacancies was 0.8 eV off."}}, "run_times": {"this_property": ["Our DFT code, r²SCAN single point (17 atoms, 48 k-points): 12 s on 4 vCPUs (AMD EPYC).", "Our DFT code, HSE06 single point with band energies (17 atoms, 48 k-points, bands at 2 k-points): 2.3 min on 16 vCPUs (AMD EPYC).", "Our DFT code, r²SCAN single point with band energies (17 atoms, 80 k-points, bands at 4 k-points): 10 s on 16 vCPUs (AMD EPYC).", "Our DFT code, r²SCAN DFPT Γ-point phonons, permittivity and Born charges with their ground state (17 atoms, 72 k-points, further k-points of its own for the field's response): 67 s on 16 vCPUs (AMD EPYC).", "Our DFT code, r²SCAN DFPT Γ-point phonons with their ground state (17 atoms, 280 k-points): 4.5 min on 16 vCPUs (AMD EPYC).", "pydefect, finite-size charge corrections, 13 runs: 2 to 3 s each on 4 vCPUs (AMD EPYC), summing to 33 s.", "Its runs, timed or not, include those on the perfect crystal, and any on an element, but not those behind its hull of competing phases."]}}